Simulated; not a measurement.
{"formula": "Ti2GeC", "space_group": "P6_3/mmc", "property": "relaxed structure and ground state", "method": {"name": "vdW-DF-cx", "program": "VASP 6.6.1", "in_general": "The crystal is relaxed with density functional theory in VASP, a plane-wave PAW code, using vdW-DF-cx, a nonlocal van der Waals functional, with spin. DFT starts from a learned potential's guess (PET-MAD or PET-OMat) where that lies near the starting structure, and from the starting structure too where the guess goes far. A few collinear magnetic orders are tried wherever a moment survives, and the relaxation keeps the starting symmetry unless such an order lowers it. All this is at 0 K, for perfectly ordered crystals, without zero-point energy, spin–orbit coupling or a Hubbard U. VASP gives the energies, forces and stresses, and our own optimiser moves the atoms and the cell, with the stress corrected for the finite cutoff."}, "values": {"volume_Å3_per_atom": 13.08, "density_g_per_cm3": 5.73, "formation_energy_eV_per_atom": -0.917, "band_gap_eV": 0.0, "magnetic_order": "none"}, "structure": {"cell": {"a": 3.063, "c": 12.873}, "sites": [["Ti", "4f", "1/3", "2/3", 0.5897], ["Ge", "2c", "1/3", "2/3", 0.25], ["C", "2a", 0, 0, 0]], "relaxed_in": "vdW-DF-cx", "starting_structure": "a calculated one from the Materials Project", "before_relaxation": {"space_group": "P6_3/mmc", "cell": {"a": 3.087, "c": 12.916}, "sites": [["Ti", "4f", "1/3", "2/3", 0.5893], ["Ge", "2c", "1/3", "2/3", 0.25], ["C", "2a", 0, 0, 0]]}}, "notes_on_the_results": {"notes": ["Relaxed Ti₂GeC: space group P6_3/mmc, 8 atoms in the primitive cell, 13.08 Å³ per atom, 5.73 g/cm³", "Neighbours: Ti has 3 C at 2.11 Å, 3 Ge at 2.72 Å and 9 Ti (3 at 2.91 and 6 at 3.06 Å). Ge has 6 Ti at 2.72 Å and 6 Ge at 3.06 Å [anticuboctahedron]. C has 6 Ti at 2.11 Å [CTi₆ octahedron].", "Formation energy: −0.917 eV per atom, from ω-Ti (space group P6/mmm; vdW-DF-cx puts this form 14 meV per atom lower than hcp Ti), Ge (space group Fd-3m) and graphite (space group P6_3/mmc).", "Magnetism: no moments. No lower state came from starting with parallel spins.", "Band gap (vdW-DF-cx): none, so it is a metal. The density of states at the Fermi level, averaged over about 0.1 eV, is 0.44 per eV per atom."]}, "run_times": {"this_calculation": ["VASP, vdW-DF-cx single point, 4 runs (8 atoms): from 45 s (72 k-points, spin-polarised, light settings) to 83 s (507 k-points) on 16 vCPUs, summing to 3.8 min.", "The learned potential PET-OMat, finite-difference Hessian to precondition DFT's relaxation, 2 runs (8 atoms): 7 to 10 s each on 4 vCPUs (AMD EPYC).", "VASP, vdW-DF-cx relaxation, 2 runs (8 atoms): 3.2 min (300 k-points, 4 steps) and 3.3 min (507 k-points, 3 steps) on 16 vCPUs (Intel Xeon).", "VASP, vdW-DF-cx single point with band energies (8 atoms, 507 k-points, bands at 114 k-points): 2.2 min on 16 vCPUs (AMD EPYC).", "Together these used 3.4 vCPU-hours."]}}